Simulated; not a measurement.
{"formula": "AgCuGeF6", "space_group": "P-31c", "property": "Bader charges", "method": {"name": "r²SCAN, with Bader's analysis of the density", "program": "our DFT code", "known_error": "In our tests on over 100 crystals, our DFT code's and VASP's mean charges of an element differed by 0.01 e in the median, and by about 0.3 e at most, in perchlorates, where our DFT code's match a calculation with all the electrons."}, "notes": ["A Bader charge is not an oxidation state: in a salt it's usually smaller, and in an alloy it also counts how the atoms share the space.", "Our own script averages the atoms' charges, and gives any maximum of the density on a bond between two like atoms of a non-metal or metalloid to those atoms.", "Electrons between the atoms, as in an electride, count as an atom's unless the density has a maximum there.", "The remaining notes are on the crystal's structure and ground state.", "r²SCAN puts Cu's and Ag's filled d levels too high, so such a compound's gap is typically 1 to 2 eV too narrow, and can close."], "structure": {"cell": {"a": 5.477, "c": 9.593}, "sites": [["Ag", "2b", 0, 0, 0], ["Cu", "2c", "1/3", "2/3", 0.25], ["Ge", "2d", "2/3", "1/3", 0.25], ["F", "12i", 0.0566, 0.3994, 0.6431]], "relaxed_in": "r²SCAN", "starting_structure": "a calculated one from the Alexandria database"}, "values": {"mean_charges_e": {"Ag": 0.85, "Cu": 0.85, "Ge": 2.78, "F": -0.75}, "mean_basin_volumes_Å3": {"Ag": 20.6, "Cu": 13.8, "Ge": 5.5, "F": 14.1}}, "ground_state": {"method": "r²SCAN", "program": "our DFT code", "energy_above_hull_meV_per_atom": 99, "magnetic_order": "none"}, "run_times": {"this_property": ["Our DFT code, r²SCAN single point with Bader charges (18 atoms, 486 k-points): 13 s on 16 vCPUs (AMD EPYC)."]}}